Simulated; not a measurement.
{"material": "amorphous SiO₂/largely crystalline HfO₂ with an oxide layer of 50% Mg and 50% W, at 3.6×10¹⁴ cations/cm²", "family": "thinner and thicker dipole layers between amorphous silica and largely crystalline hafnia", "design": {"dopant": "Mg", "codopant": "W", "share": 50, "cations": 4}, "added_cations_1e14_per_cm2": {"Mg": 1.81, "W": 1.81}, "method": "Learned potentials made this structure. NEP89 quenched the two films, and PET-MAD relaxed them, and then, with every mass set to 25 u, melted the middle of the stack at 5000 K, held it at 3200 K for 4.5 ps, cooled it to 1400 K in 9 ps and then to 100 K, and relaxed it. r²SCAN at 500 eV (PAW, Γ point, dipole correction) then relaxed it for up to 12 steps, towards 0.12 eV/Å. Atoms tagged 0 stayed where the potentials put them, and those tagged 2 moved as one body. The undoped stacks' and crystalline oxides' values were calculated beforehand in the DFT code, with the same PAW files. A threshold shift is the vacuum step of a blank, which is the same stack with a layer of HfO₂, less this stack's. The blank's layer has as many cations as this one. What HSE06 adds to the blank is taken from a blank with eight. No cell was tested for whether bonds still join the silica to the hafnia.", "check_against_measurements": "At this dose the method failed its check. With La, Al and Y, mean shifts from the blank were 0.165 V off, where predicting no shift gives 0.166, though the three came out in the measured order. From the stack with no layer, which wasn't the check's zero, they were 0.05 V off. The measured values were interpolated or scaled from other doses, and the other elements and quantities are unchecked at this one. Measured with Mg alone, in other stacks: −0.2 V (Ritzenthaler et al., ICICDT 2015) and −0.5 V (Sato et al., VLSI Symposium 2008), both at unknown doses. No measured shift was compared for W.", "limits": "There is no silicon channel, gate metal or fixed charge, and the layer was put at the interface by hand. The potentials have no explicit long-range electrostatics. PET-MAD's energies favour large dipoles more than r²SCAN's do, so it probably exaggerates differences between layers. The slab's free faces can set its gap. The melt's height is fixed by an assumed volume for each oxide, which the added thickness mostly repeats.", "note": "This is one small glass. Its step scatters from glass to glass by 0.6 to 1.2 V, depending on the layer, so only the mean of many is a prediction. A state's shares are as the DFT code divides it among the atoms, and another division would give other shares.", "zero_of_the_shifts": "The blank only adds HfO₂ to HfO₂, which should shift nothing, yet its vacuum step lies 0.21 ± 0.05 V from that of the stack with no layer, for an unknown cause. So the zero of these shifts is unsure by about that much, and those from the blank were mostly more negative than the measured ones.", "threshold_shift_of_all_cells_V": {"mean": -0.209, "standard_error": 0.069, "cells": 128, "mean_from_the_stack_with_no_layer": 0.004}, "r2SCAN": {"vacuum_step_hafnia_less_silica_eV": -1.086, "slab_gap_eV": 2.211, "highest_filled_state_shares": {"Si": 0.05, "O": 0.94, "Hf": 0.0, "Mg": 0.01, "W": 0.0}, "lowest_empty_state_shares": {"Si": 0.01, "O": 0.38, "Hf": 0.06, "Mg": 0.0, "W": 0.55}, "threshold_shift_V": -0.459, "largest_force_left_eV_per_angstrom": 0.118, "dopants": {"Mg": {"effective_coordination_number": 3.9, "oxygen_bond_angstrom": 1.995, "share_of_its_oxygens_on_Si": 0.67, "share_of_its_oxygens_on_Hf": 0.22}, "W": {"effective_coordination_number": 4.39, "oxygen_bond_angstrom": 1.832, "share_of_its_oxygens_on_Si": 0.3, "share_of_its_oxygens_on_Hf": 0.5}}, "Si_O_Si_bridges": 42, "oxygens_on_one_Si": 12, "O_O_bonds": 0}, "structure_from_the_learned_potentials": {"cell_angstrom": [10.5, 10.5, 28.0], "elements": "Si O Si Si Si O O O O Si O O Si O O O O O Si O O Si O O Si Si O Si O Si O O O O Si O O Si O Si O O O Si Si O Si Si Si O Si O O O Si O O O O O O O O Si O O O O O Si O O O Hf Hf Hf Hf Hf Hf O Hf O Hf O O O O O Hf Hf O O O O Hf O O O Hf O O O O O Hf O O O O Hf Hf Hf Hf O O O O O O O O Hf O Hf O O O Hf O O O O Hf O O O O Hf O Hf O O Hf O O Mg O O O Mg O O W W O O", "tags": "111101100011101111100011001001100010010001111001001111000110010000110111121221211111212122211222211112121211212212112211112112211122112222221222111111111111", "positions_angstrom": [[9.145, 8.466, 12.016], [9.483, 9.963, 12.494], [6.36, 7.395, 11.67], [2.28, 7.236, 9.591], [8.864, 7.868, 6.395], [7.4, 3.251, 11.112], [1.55, 5.98, 10.281], [5.533, 2.681, 6.733], [7.373, 4.471, 6.093], [2.384, 2.802, 8.948], [10.135, 7.406, 12.711], [9.492, 3.371, 9.887], [5.822, 3.409, 10.875], [10.433, 10.126, 8.623], [7.657, 4.323, 13.883], [8.657, 1.038, 9.878], [9.108, 8.22, 10.405], [3.022, 1.478, 9.645], [8.088, 7.373, 9.448], [9.747, 3.645, 5.444], [7.304, 3.575, 8.537], [9.928, 2.061, 5.824], [2.632, 4.313, 12.13], [0.022, 5.251, 14.362], [4.35, 5.27, 8.852], [6.373, 3.944, 7.243], [2.679, 8.317, 10.8], [0.784, 9.171, 7.611], [3.167, 4.187, 8.733], [0.918, 4.644, 15.578], [10.488, 4.545, 11.936], [6.188, 0.344, 5.714], [8.029, 0.079, 7.559], [1.421, 7.861, 8.297], [1.326, 4.55, 11.136], [2.064, 2.247, 7.485], [4.922, 0.519, 8.066], [3.79, 9.138, 11.655], [10.311, 8.581, 6.474], [8.949, 4.845, 6.225], [3.718, 6.763, 8.932], [5.024, 4.957, 14.393], [7.538, 8.239, 12.486], [8.62, 4.403, 9.07], [4.494, 0.868, 9.591], [1.906, 10.106, 6.928], [2.13, 1.106, 6.351], [8.728, 2.338, 10.854], [5.07, 1.144, 6.566], [5.334, 5.141, 7.584], [6.255, 4.729, 13.374], [5.053, 8.206, 12.246], [4.543, 10.123, 10.614], [8.283, 5.807, 9.781], [7.746, 10.481, 5.953], [3.649, 1.097, 5.768], [9.071, 6.394, 5.72], [5.241, 4.73, 10.127], [5.43, 2.032, 10.172], [9.815, 1.931, 7.453], [0.899, 1.515, 5.353], [2.426, 4.48, 15.103], [9.45, 4.824, 7.782], [9.256, 0.728, 8.392], [8.181, 7.773, 7.88], [7.981, 8.925, 5.514], [0.367, 3.181, 15.958], [3.018, 0.873, 16.717], [8.751, 1.072, 5.236], [10.355, 6.903, 14.247], [6.588, 7.629, 10.091], [1.36, 3.289, 10.071], [8.256, 9.352, 18.186], [7.015, 9.207, 22.335], [5.182, 7.775, 17.056], [8.765, 6.623, 21.236], [5.262, 1.371, 21.233], [3.692, 5.233, 18.622], [5.263, 6.621, 21.237], [5.372, 3.54, 12.454], [6.984, 5.338, 18.572], [1.919, 9.165, 18.298], [3.574, 3.722, 13.727], [3.51, 6.632, 17.072], [1.762, 0.002, 22.704], [0.694, 5.694, 16.811], [0.018, 5.214, 20.756], [1.678, 6.289, 19.064], [0.014, 9.21, 22.335], [1.763, 6.621, 21.24], [0.01, 10.464, 20.751], [1.87, 1.174, 19.136], [9.216, 2.01, 12.361], [3.512, 10.459, 20.749], [0.014, 3.958, 22.337], [7.015, 2.484, 20.945], [1.761, 2.808, 22.761], [5.264, 6.69, 19.061], [8.276, 8.252, 16.42], [6.322, 8.653, 15.6], [8.416, 4.23, 17.662], [8.765, 8.059, 22.762], [10.466, 0.816, 17.172], [5.263, 10.5, 22.706], [6.894, 0.34, 18.576], [0.015, 7.74, 20.945], [6.932, 0.509, 13.453], [3.534, 1.723, 14.277], [8.762, 0.0, 22.71], [1.673, 7.631, 16.904], [8.765, 1.372, 21.235], [3.514, 9.207, 22.334], [10.281, 9.962, 18.554], [1.763, 8.061, 22.764], [5.118, 1.199, 19.151], [8.969, 7.126, 15.009], [7.016, 10.457, 20.75], [3.513, 7.734, 20.948], [5.212, 9.396, 18.147], [6.974, 6.803, 17.143], [1.143, 7.561, 14.954], [3.499, 10.489, 18.611], [0.013, 2.492, 20.942], [1.57, 2.265, 17.453], [5.386, 4.229, 18.352], [7.014, 7.734, 20.946], [8.76, 5.25, 22.707], [8.982, 2.361, 17.15], [8.76, 1.197, 19.099], [7.236, 1.447, 17.029], [5.264, 2.808, 22.759], [3.51, 5.207, 20.754], [10.4, 5.177, 18.666], [0.059, 3.22, 18.475], [7.011, 5.208, 20.751], [3.513, 2.485, 20.946], [5.262, 5.249, 22.709], [3.512, 3.956, 22.337], [8.765, 2.808, 22.763], [1.761, 1.373, 21.232], [2.668, 3.776, 17.857], [5.264, 8.059, 22.76], [7.014, 3.956, 22.335], [1.763, 5.251, 22.716], [3.413, 9.0, 15.809], [6.216, 9.197, 13.784], [6.347, 5.935, 12.26], [10.258, 8.303, 17.291], [1.238, 0.096, 14.72], [9.403, 3.863, 13.338], [8.729, 9.86, 15.08], [3.392, 9.818, 13.084], [8.651, 0.626, 13.822], [2.924, 0.058, 14.871], [8.918, 2.016, 14.927], [8.823, 6.319, 19.17]]}, "structure_after_r2SCAN": {"cell_angstrom": [10.5, 10.5, 28.0], "elements": "Si O Si Si Si O O O O Si O O Si O O O O O Si O O Si O O Si Si O Si O Si O O O O Si O O Si O Si O O O Si Si O Si Si Si O Si O O O Si O O O O O O O O Si O O O O O Si O O O Hf Hf Hf Hf Hf Hf O Hf O Hf O O O O O Hf Hf O O O O Hf O O O Hf O O O O O Hf O O O O Hf Hf Hf Hf O O O O O O O O Hf O Hf O O O Hf O O O O Hf O O O O Hf O Hf O O Hf O O Mg O O O Mg O O W W O O", "tags": "111101100011101111100011001001100010010001111001001111000110010000110111121221211111212122211222211112121211212212112211112112211122112222221222111111111111", "positions_angstrom": [[8.922, 8.673, 11.907], [9.283, 10.153, 12.369], [6.215, 7.473, 11.633], [2.257, 7.222, 9.565], [8.864, 7.868, 6.395], [7.372, 3.279, 11.105], [1.488, 5.977, 10.221], [5.533, 2.681, 6.733], [7.373, 4.471, 6.093], [2.384, 2.802, 8.948], [9.898, 7.618, 12.597], [9.488, 3.495, 9.931], [5.794, 3.434, 10.913], [10.433, 10.126, 8.623], [7.625, 4.47, 13.921], [8.678, 1.121, 9.861], [8.92, 8.373, 10.318], [3.007, 1.474, 9.64], [7.967, 7.41, 9.428], [9.747, 3.645, 5.444], [7.304, 3.575, 8.537], [9.928, 2.061, 5.824], [2.756, 4.424, 11.965], [-0.171, 5.617, 14.178], [4.35, 5.27, 8.852], [6.373, 3.944, 7.243], [2.567, 8.347, 10.748], [0.784, 9.171, 7.611], [3.167, 4.187, 8.733], [0.72, 4.973, 15.357], [10.607, 4.466, 12.026], [6.188, 0.344, 5.714], [8.029, 0.079, 7.559], [1.421, 7.861, 8.297], [1.352, 4.556, 11.102], [2.064, 2.247, 7.485], [4.922, 0.519, 8.066], [3.656, 9.186, 11.595], [10.311, 8.581, 6.474], [8.949, 4.845, 6.225], [3.718, 6.763, 8.932], [4.973, 5.105, 14.384], [7.321, 8.456, 12.379], [8.59, 4.456, 9.066], [4.487, 0.883, 9.588], [1.906, 10.106, 6.928], [2.13, 1.106, 6.351], [8.73, 2.42, 10.841], [5.07, 1.144, 6.566], [5.334, 5.141, 7.584], [6.222, 4.848, 13.393], [4.863, 8.21, 12.2], [4.509, 10.11, 10.573], [8.223, 5.856, 9.765], [7.746, 10.481, 5.953], [3.649, 1.097, 5.768], [9.071, 6.394, 5.72], [5.237, 4.74, 10.128], [5.389, 2.05, 10.218], [9.815, 1.931, 7.453], [0.899, 1.515, 5.353], [2.235, 4.794, 14.89], [9.45, 4.824, 7.782], [9.256, 0.728, 8.392], [8.181, 7.773, 7.88], [7.981, 8.925, 5.514], [0.088, 3.499, 15.57], [2.587, 1.216, 16.485], [8.751, 1.072, 5.236], [10.046, 7.217, 14.16], [6.448, 7.622, 10.039], [1.345, 3.282, 10.052], [7.802, 9.734, 17.956], [6.518, 9.632, 22.064], [4.727, 8.148, 16.827], [8.268, 7.048, 20.965], [4.765, 1.796, 20.963], [3.242, 5.558, 18.37], [4.765, 7.046, 20.966], [5.369, 3.628, 12.49], [6.508, 5.684, 18.325], [1.448, 9.554, 18.133], [3.504, 3.939, 13.681], [3.086, 6.946, 16.839], [1.264, 0.427, 22.434], [0.352, 5.963, 16.606], [-0.48, 5.64, 20.486], [1.187, 6.715, 18.798], [-0.483, 9.635, 22.065], [1.265, 7.046, 20.97], [-0.487, 10.889, 20.481], [1.405, 1.565, 18.882], [9.214, 2.128, 12.35], [3.014, 10.884, 20.479], [-0.484, 4.383, 22.067], [6.517, 2.91, 20.675], [1.264, 3.233, 22.49], [4.793, 7.059, 18.811], [7.871, 8.498, 16.277], [5.95, 9.03, 15.428], [7.962, 4.59, 17.442], [8.267, 8.484, 22.492], [10.005, 1.157, 16.94], [4.765, 10.925, 22.436], [6.404, 0.704, 18.312], [-0.483, 8.165, 20.675], [6.749, 0.729, 13.214], [3.369, 1.929, 14.109], [8.264, 0.426, 22.44], [1.242, 7.944, 16.855], [8.267, 1.797, 20.964], [3.016, 9.633, 22.063], [9.824, 10.321, 18.334], [1.266, 8.486, 22.493], [4.637, 1.596, 18.885], [8.63, 7.367, 14.891], [6.518, 10.883, 20.479], [3.015, 8.159, 20.678], [4.764, 9.76, 17.954], [6.482, 7.1, 16.879], [0.766, 7.964, 14.894], [3.051, 10.867, 18.372], [-0.484, 2.917, 20.672], [1.114, 2.589, 17.174], [4.918, 4.559, 18.151], [6.517, 8.159, 20.676], [8.263, 5.675, 22.436], [8.484, 2.696, 16.923], [8.255, 1.616, 18.833], [6.718, 1.836, 16.778], [4.766, 3.233, 22.489], [3.012, 5.632, 20.483], [9.894, 5.53, 18.391], [-0.4, 3.586, 18.147], [6.514, 5.633, 20.481], [3.015, 2.91, 20.676], [4.764, 5.674, 22.439], [3.015, 4.381, 22.066], [8.268, 3.234, 22.492], [1.263, 1.798, 20.961], [2.206, 4.112, 17.603], [4.766, 8.484, 22.49], [6.516, 4.381, 22.064], [1.266, 5.676, 22.446], [3.073, 9.328, 15.713], [5.939, 9.475, 13.59], [6.318, 6.037, 12.263], [9.807, 8.577, 17.199], [0.966, 0.412, 14.395], [9.389, 3.944, 13.402], [8.448, 10.033, 14.94], [3.257, 9.956, 12.978], [8.44, 0.808, 13.694], [2.638, 0.329, 14.681], [8.598, 2.189, 14.823], [8.325, 6.713, 18.892]]}, "run_times": ["melt and quench of 2 cells with the learned potential PET-MAD, 64 runs (156 atoms): 2,168 to 6,032 s each on 4 vCPUs (AMD EPYC, Intel Xeon).", "r²SCAN relaxation, 128 runs (156 atoms): 76 to 901 s each on 16 vCPUs (AMD EPYC, Intel Xeon).", "HSE06 single point, 4 runs (156 atoms): 387 to 695 s each on 16 vCPUs (AMD EPYC)."]}